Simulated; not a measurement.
{"formula": "Bi(HSeO3)(SeO3)", "space_group": "Cmc2_1", "property": "spin–orbit splittings at the band edges", "method": {"name": "r²SCAN with spin–orbit coupling", "program": "dft", "known_error": "In our tests on 11 semiconductors with no atom heavier than tellurium, r²SCAN's split-off energies were typically 5% under the measured ones (in Carrier and Wei, arXiv:cond-mat/0403409), while its gaps are usually too narrow, and its spin splittings have had only one test against measurement (Sakano et al., arXiv:1205.3005)."}, "notes": ["The bands, and so the gap, were made self-consistent with spin–orbit coupling, with no atom moved.", "The ground state's gap with the coupling is from another run, whose band edges were sought in another way.", "Coordinates of k are in the reciprocal axes of the conventional cell.", "The remaining notes are on the crystal's structure and ground state.", "Without spin–orbit coupling, a wide gap in r²SCAN+rVV10 of an oxide of Bi is typically within about 10% of the measured edge of absorption.", "With spin–orbit coupling a gap in r²SCAN+rVV10 is usually too narrow, so it needn't be nearer the real one than the gap without."], "caution": "The crystal's structure or ground state is in some doubt; see the notes after the results.", "values": {"r²SCAN_gap_without_the_coupling_eV": 4.14, "r²SCAN_gap_with_the_coupling_eV": 3.61, "valence_top_at": "near k = (0.62, 0, 0)", "conduction_bottom_at": "near k = (0, 0.17, 0)", "valence_spin_splitting_meV": 7, "conduction_spin_splitting_meV": 130, "conduction_spin_splitting_coefficient_α_eV_Å": 0.48}, "structure": {"cell": {"a": 5.704, "b": 6.706, "c": 17.17}, "sites": [["Bi", "4a", 0, -0.0634, 0], ["H", "4a", 0, 0.2844, 0.2859], ["Se", "4a", 0, 0.3576, 0.1072], ["Se", "4a", 0, 0.5528, 0.3684], ["O", "4a", 0, 0.2602, 0.0119], ["O", "4a", 0, 0.4268, 0.2756], ["O", "8b", 0.2289, 0.4317, 0.4084], ["O", "8b", 0.2296, 0.4848, 0.5952]], "relaxed_in": "r²SCAN+rVV10", "starting_structure": "a calculated one from the Materials Cloud three-dimensional crystals database, as copied in the data set Massive Atomic Diversity"}, "ground_state": {"method": "r²SCAN+rVV10", "program": "dft", "energy_above_hull_meV_per_atom": 49, "magnetic_order": "none"}, "notes_on_the_results": {"notes": ["Without the coupling, neither edge is a threefold level that lies clear of the other bands, so no split-off energy is given.", "Spins at the valence edge: the band's two branches lie 7.4 meV apart. The edge is a valley away from the k-points at which time reversal makes them meet, so it has no linear coefficient.", "Spins at the conduction edge: the band's two branches lie 132 meV apart. The edge lies 0.156 Å⁻¹ from Γ, where time reversal makes them meet, and 34 meV lower than the band there. Near Γ they part by 2αk, with a linear coefficient α of 0.48 eV Å along [0 1 0], 0.09 along [1 0 0], and next to nothing at right angles to both. The spins keep mostly to one axis, along [1 0 0]. Their component along it makes up 98% of their squared length, with each direction of k weighted by its splitting squared. Rashba's pattern makes up 35% of the spins' squared length, with the same weights.", "The remaining notes are on the crystal's structure and ground state.", "The crystal's relaxation moved far from the starting structure.", "Another structure of this formula, in space group Cc, lies 22 meV per atom below the crystal."]}, "run_times": {"this_property": ["r²SCAN single point, 2 runs (20 atoms): 14 s (32 k-points) and 42 s (144 k-points) on 4 vCPUs (AMD EPYC).", "r²SCAN single point with band energies (20 atoms, 32 k-points, bands at 58 k-points): 14 s on 16 vCPUs (AMD EPYC).", "r²SCAN single point with band energies (20 atoms, 32 k-points, bands at 11 k-points): 19 s on 4 vCPUs (AMD EPYC).", "r²SCAN+SOC single point with band energies (20 atoms, 32 k-points, with a search for the band edges over many further k-points): 54 s on 16 vCPUs (AMD EPYC).", "Together these used 23 vCPU-minutes."]}}